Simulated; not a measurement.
{"formula": "Hf2Zn3Al", "space_group": "Pmm2", "property": "relaxed structure and formation energy", "method": {"name": "r²SCAN", "program": "dft", "known_error": "On alloys and other crystals with few anions or none in our tests, it missed measured formation enthalpies by 0.05 eV per atom and volumes by 1.5% on average. Its competing phases and elements may have used any of our builds. Put on one zero, their energies agreed within 0.13 meV per atom in nine of ten, but about one magnetic run in fifty ended in another state."}, "notes": ["A learned potential took the relaxation's first steps, and DFT finished it. No distortion of lower symmetry was looked for, except any that an order of spins or orbitals brings, so the crystal may be unstable against one.", "The values with spin–orbit coupling rest on a further run, with no atom moved. All the others leave it out.", "The hull is built from a list of measured and predicted phases of these elements, in the same method. Most of those were relaxed by a learned potential and then loosely by DFT, which in a few left the potential's cell as it was.", "In our tests the cohesive energies of 22 transition metals missed by 0.4 eV per atom on average, and a compound carries its elements' errors in proportion.", "The states at the Fermi level are averaged over about 0.1 eV.", "A label such as Hf1 counts that element's sites, in the structure's order.", "The formation energy is relative to hcp Hf, hcp Zn and fcc Al.", "Our list of phases has no other structure of this formula, so none was compared."], "values": {"formation_energy_eV_per_atom": -0.356, "energy_above_hull_meV_per_atom": 5, "cohesive_energy_eV_per_atom": 3.81, "band_gap_eV": 0.0, "states_at_fermi_level_per_eV_per_atom": 0.4, "unenhanced_sommerfeld_coefficient_mJ_per_K2_per_mol_of_atoms": 0.93, "density_g_per_cm3": 9.62, "volume_Å3_per_atom": 16.69, "magnetic_order": "none", "formation_energy_with_spin_orbit_eV_per_atom": -0.355, "band_gap_with_spin_orbit_eV": 0.0, "states_at_fermi_level_with_spin_orbit_per_eV_per_atom": 0.4, "dimensions_of_bonding": 3, "is_polar": true, "nearest_neighbours_Å": {"Zn–Zn": 2.46, "Zn–Al": 2.49, "Hf–Zn": 2.91}, "neighbours": {"Hf1": "8 Zn (2 at 2.92, 4 at 2.94 and 2 at 2.96 Å), 4 Al at 2.94 Å and 2 Hf at 3.14 Å", "Hf2": "10 Zn (2 at 2.91 and 8 at 2.93 Å), 2 Al at 2.94 Å and 2 Hf at 3.14 Å", "Zn1": "5 Zn (1 at 2.46, 2 at 2.47 and 2 at 3.14 Å) and 6 Hf (2 at 2.92 and 4 at 2.93 Å)", "Zn2": "3 Zn (1 at 2.46 and 2 at 3.14 Å), 2 Al at 2.49 Å and 6 Hf (4 at 2.93 and 2 at 2.96 Å)", "Zn3": "4 Zn (2 at 2.47 and 2 at 3.14 Å), 1 Al at 2.49 Å and 6 Hf (2 at 2.91 and 4 at 2.94 Å)", "Al": "3 Zn at 2.49 Å, 6 Hf at 2.94 Å and 2 Al at 3.14 Å"}, "lowest_mixture_of_other_formulas": [{"formula": "HfZn2", "space_group": "Fd-3m", "share_of_atoms": 0.5, "formation_energy_eV_per_atom": -0.288, "structure_is_from": "the Materials Project"}, {"formula": "HfZnAl", "space_group": "Imma", "share_of_atoms": 0.5, "formation_energy_eV_per_atom": -0.435, "structure_is_from": "the Materials Project"}], "energy_above_that_mixture_meV_per_atom": 5}, "structure": {"cell": {"a": 3.14, "b": 4.295, "c": 7.426}, "sites": [["Hf", "1a", 0, 0, 0], ["Hf", "1b", 0, 0.5, 0.4973], ["Zn", "1c", 0.5, 0, 0.3313], ["Zn", "1c", 0.5, 0, 0.6623], ["Zn", "1d", 0.5, 0.5, 0.1678], ["Al", "1d", 0.5, 0.5, 0.8319]], "relaxed_in": "r²SCAN", "before_relaxation": {"source": "a calculated one from the Alexandria database", "space_group": "Pmm2", "cell": {"a": 3.138, "b": 4.349, "c": 7.523}, "sites": [["Hf", "1a", 0, 0, 0], ["Hf", "1b", 0, 0.5, 0.4999], ["Zn", "1c", 0.5, 0, 0.3323], ["Zn", "1c", 0.5, 0, 0.6641], ["Zn", "1d", 0.5, 0.5, 0.1682], ["Al", "1d", 0.5, 0.5, 0.8333]]}}, "notes_on_the_results": {"notes": ["The relaxed crystal is itself among the listed phases, one from Alexandria.", "No lower state came from starting with parallel or opposed spins."]}, "run_times": {"relaxation_and_ground_state": ["The learned potential PET-MAD, first guess at the structure, which DFT may not use (6 atoms): 9 s on 4 vCPUs (AMD EPYC).", "r²SCAN single point, 12 runs: from 10 s (6 atoms, 324 k-points, light settings) to 29 s (12 atoms, 168 k-points, spin-polarised, light settings) on 4 vCPUs (AMD EPYC), summing to 3.4 min.", "r²SCAN single point, 2 runs (12 atoms, spin-polarised, light settings): 13 s (189 k-points) and 14 s (160 k-points) on 16 vCPUs (AMD EPYC).", "r²SCAN relaxation (6 atoms, 392 k-points, 5 steps): 22 s on 4 vCPUs (AMD EPYC).", "r²SCAN relaxation (6 atoms, 880 k-points, 4 steps): 13 s on 16 vCPUs (AMD EPYC).", "r²SCAN single point with band energies (6 atoms, 432 k-points, bands at 366 k-points): 9 s on 16 vCPUs (AMD EPYC).", "r²SCAN single point with density of states (6 atoms, 216 k-points, 1,728-point k-mesh for the density of states): 26 s on 4 vCPUs (AMD EPYC).", "r²SCAN+SOC single point with density of states (6 atoms, 216 k-points, 1,728-point k-mesh for the density of states): 28 s on 16 vCPUs (AMD EPYC).", "Together these used 38 vCPU-minutes."]}}